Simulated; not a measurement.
{"formula": "AgInTeS", "space_group": "I2_12_12_1", "property": "phonon spectrum", "method": {"name": "harmonic phonons by finite displacements in r²SCAN+rVV10", "program": "Our DFT code for the forces and phonopy 4.13 for the dynamical matrices, with our own scripts for the force constants, their interpolation and the sums", "known_error": "In our tests of r²SCAN, 11 of 136 crystals with a measured structure had an imaginary mode, and in 7 crystals whose lowest mode was at 20i to 73i cm⁻¹, VASP's lay within 9 cm⁻¹ of it. Those tests had phonopy's usual interpolation, and not this one, which hasn't been tested against measurement. It's least sure for the softest sound waves, which it can make too stiff or too soft, above all in layers, chains or molecules."}, "notes": ["The force constants are from frozen waves at 5 distinct wavevectors, on a superlattice that is at least 12 Å across. One further wave was calculated apart, and the interpolation doesn't use it.", "The LO–TO splitting is from Born charges and ε∞ found by perturbation theory in our DFT code with r²SCAN.", "The optical frequencies at Γ are without the shift of the longitudinal modes.", "The zone's boundary is listed only where a wave doubles the cell.", "A negative frequency is an imaginary one.", "Wavevectors q are in the reciprocal axes of the conventional cell.", "The values leave out spin–orbit coupling.", "The remaining notes are on the crystal's structure and ground state.", "r²SCAN+rVV10 puts Cu's and Ag's filled d levels too high, so such a compound's gap is typically 0.6 to 1.1 eV too narrow, and can close.", "With spin–orbit coupling a gap in r²SCAN+rVV10 is usually too narrow, so it needn't be nearer the real one than the gap without."], "caution": "Some of these results are doubtful; see the notes after them.", "structure": {"cell": {"a": 6.017, "b": 6.318, "c": 11.949}, "sites": [["Ag", "4c", 0, 0.25, 0.0927], ["In", "4c", 0, 0.25, 0.6194], ["Te", "4a", 0.7733, 0, 0.25], ["S", "4b", 0.25, 0.975, 0]], "relaxed_in": "r²SCAN+rVV10", "starting_structure": "a calculated one, made by putting other elements into a structure from the Materials Project or the Crystallography Open Database and relaxing it with the learned potential PET-OMat"}, "values": {"has_imaginary_modes": null, "highest_frequency_cm-1": 313, "optical_frequencies_at_gamma_cm-1": [-6, 33, 44, 51, 58, 64, 91, 117, 119, 126, 128, 161, 161, 179, 181, 208, 212, 269, 274, 290, 296], "highest_longitudinal_frequency_at_gamma_cm-1": 313, "frequencies_at_zone_boundary_cm-1": {"q = (0, 0, 1)": [20, 32, 32, 34, 40, 40, 46, 48, 84, 89, 94, 119, 130, 132, 149, 177, 179, 187, 211, 214, 270, 274, 290, 310], "q = (1/2, 1/2, 0)": [21, 24, 27, 33, 37, 38, 54, 55, 88, 91, 109, 115, 124, 125, 160, 164, 182, 183, 211, 213, 269, 273, 294, 300], "q = (0, 1/2, 1/2)": [25, 25, 38, 39, 44, 53, 54, 58, 89, 91, 102, 110, 124, 125, 153, 165, 184, 187, 193, 228, 273, 279, 295, 298], "q = (1/2, 0, 1/2)": [25, 30, 31, 41, 48, 51, 58, 61, 79, 91, 108, 110, 123, 124, 151, 164, 181, 185, 213, 215, 271, 273, 297, 303]}, "dispersion_cm-1": {"(ζ, 0, 0)": {"ζ = 0": [-6, 0, 0, 0, 34, 44, 51, 58, 64, 93, 117, 119, 126, 128, 161, 161, 181, 186, 208, 219, 269, 274, 296, 309], "ζ = 1/4*": [16, 20, 26, 31, 43, 44, 55, 59, 64, 93, 113, 117, 122, 126, 157, 163, 180, 187, 210, 217, 270, 274, 296, 307], "ζ = 1/2*": [26, 28, 33, 38, 46, 52, 56, 62, 78, 95, 102, 115, 123, 124, 151, 164, 182, 186, 212, 215, 272, 273, 296, 304], "ζ = 3/4*": [25, 29, 34, 36, 46, 46, 50, 55, 84, 88, 98, 121, 127, 127, 148, 169, 181, 185, 213, 216, 271, 274, 294, 306], "ζ = 1": [20, 32, 32, 34, 40, 40, 46, 48, 84, 89, 94, 119, 130, 132, 149, 177, 179, 187, 211, 214, 270, 274, 290, 310]}, "(0, ζ, 0)": {"ζ = 0": [-4, 0, 0, 0, 33, 44, 51, 58, 64, 91, 117, 120, 126, 129, 161, 161, 179, 190, 208, 212, 274, 286, 290, 296], "ζ = 1/4*": [14, 20, 23, 37, 44, 45, 51, 58, 62, 93, 112, 119, 125, 126, 158, 162, 181, 190, 198, 223, 273, 285, 290, 296], "ζ = 1/2*": [23, 29, 34, 37, 48, 51, 51, 59, 85, 94, 103, 111, 124, 125, 152, 166, 183, 189, 193, 228, 272, 282, 292, 298], "ζ = 3/4*": [24, 32, 37, 39, 41, 41, 48, 53, 89, 91, 97, 121, 121, 129, 150, 172, 181, 188, 199, 224, 270, 278, 291, 304], "ζ = 1": [20, 32, 32, 34, 40, 40, 46, 48, 84, 89, 94, 119, 130, 132, 149, 177, 179, 187, 211, 214, 270, 274, 290, 310]}, "(0, 0, ζ)": {"ζ = 0": [-6, 0, 0, 0, 33, 44, 51, 58, 64, 91, 117, 119, 128, 130, 161, 169, 179, 181, 212, 215, 269, 274, 290, 313], "ζ = 1/4": [2, 12, 13, 22, 34, 43, 51, 55, 63, 91, 115, 120, 128, 130, 158, 171, 180, 181, 212, 215, 269, 274, 290, 312], "ζ = 1/2*": [13, 19, 23, 35, 35, 47, 50, 52, 59, 92, 110, 120, 130, 130, 154, 174, 180, 184, 212, 215, 271, 272, 290, 311], "ζ = 3/4*": [18, 26, 32, 33, 36, 44, 47, 53, 69, 93, 101, 119, 130, 132, 151, 176, 179, 186, 211, 214, 270, 274, 290, 310], "ζ = 1": [20, 32, 32, 34, 40, 40, 46, 48, 84, 89, 94, 119, 130, 132, 149, 177, 179, 187, 211, 214, 270, 274, 290, 310]}}, "density_of_states": {"bin_width_cm-1": 20, "percent_of_modes": [1, 16, 15, 2, 7, 7, 9, 4, 5, 9, 6, 2, 0, 8, 5, 3], "percent_imaginary": "<0.1"}, "mean_frequency_cm-1": null, "zero_point_energy_meV_per_atom": null, "vibrational_entropy_J_per_K_mol_atoms": null, "isochoric_heat_capacity_J_per_K_mol_atoms": null}, "ground_state": {"method": "r²SCAN+rVV10", "program": "our DFT code", "energy_above_hull_meV_per_atom": 44, "magnetic_order": "none"}, "notes_on_the_results": {"notes": ["For the interpolation, each force constant, apart from the dipoles' part, which is summed by Ewald's method, is shared among its pair's periodic images, with weights that fall as the seventh power of their distance, and the shares are then adjusted to meet Born and Huang's conditions of rotational invariance and zero stress. That leaves the modes at the superlattice's own wavevectors as they were calculated.", "Calculated apart, the lowest mode is 2 cm⁻¹ at q = (0, 0, 1/4), where the interpolation gives 3.", "It isn't settled whether any mode is imaginary. The lowest calculated mode is 6i cm⁻¹ at Γ. That mode's stiffness is within the calculation's noise of zero. It has 69% of its kinetic energy on Ag, 15% on Te and 11% on In. Ag moves furthest.", "The sums over the modes don't count as values, since they need every mode to be real, which is in doubt. With every imaginary mode taken as a real one of the same size, the sums over the zone give a mean frequency of 134 cm⁻¹, a zero-point energy of 24.9 meV per atom, and at 298 K an entropy of 43.6 and a heat capacity of 23.8 J/(K·mol of atoms). The lowest gap in the spectrum runs from 132 to 148 cm⁻¹.", "The dispersion's lines are in the reciprocal axes of the conventional cell, and run from Γ up to the wave that doubles the primitive cell. A point with * is interpolated, which is least sure for the lowest branches, and can make a real mode imaginary, or an imaginary one real. At ζ = 0 the longitudinal modes have their shift for that direction."]}, "run_times": {"this_property": ["Our DFT code, r²SCAN+rVV10 single point (8 atoms, 256 k-points): 27 s on 4 vCPUs (AMD EPYC).", "Our DFT code, r²SCAN+rVV10 single point, 66 runs: from 15 s (8 atoms, 256 k-points) to 5.0 min (64 atoms, 49 k-points) on 16 vCPUs, summing to 62 min.", "Our DFT code, r²SCAN DFPT permittivity and Born charges with their ground state (8 atoms, 180 k-points, further k-points of its own for the field's response): 64 s on 16 vCPUs (AMD EPYC).", "phonopy, phonon spectrum and thermal properties from given force constants (8 atoms): 3 s on 4 vCPUs (Intel Xeon).", "phonopy, phonon spectrum and thermal properties from given force constants (8 atoms): 11 s on 1 vCPU (Intel Xeon).", "phonopy, phonon density of states from given force constants (8 atoms): 4 s on 1 vCPU (Intel Xeon).", "phonopy, phonon dispersion from given force constants (8 atoms): 1 s on 1 vCPU (Intel Xeon).", "Together these used 17 vCPU-hours."]}}